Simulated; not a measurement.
{"property": "binding of a point defect to a dislocation", "host": "GaAs", "host_structure": "zinc-blende", "dislocation": "Lomer edge dislocation", "burgers_vector": "1/2⟨110⟩, 4.01 Å long", "line": "⟨110⟩", "glide_plane": "{001}", "core": "Ga core", "form": "5/7 ring (rings as seen along the line)", "defect": "P in place of As", "series": ["Substitutes for As, and its vacancy, at the Lomer edge dislocation (Ga core) in GaAs, by defect", "P in place of As at the dislocations of GaAs, by dislocation"], "definition": "The defect's energy in the perfect crystal less that at its best place found at the core, each over the same cell without it, so that a positive value means attraction. The defect is defined by the atoms added and removed, and may take any shape. The main value has the Fermi level 47% of the way up each method's own gap, which is about as near to the middle as the clean cores stay neutral in HSE06, and on each side the charge that HSE06 makes stable there, among those found. The cores' own bands keep their filling.", "cell": "A periodic cell of 560 atoms, 16.0 Å long along the line, has two straight dislocations of opposite sign. Each lies 20 Å from the nearest other, and the cell was strained to cancel its mean stress, except along the line. The two cores are chemically unlike, and can carry opposite charges, which shifts each one's electrostatic potential. One dislocation takes the defect.", "method": "Plane-wave PAW DFT in our DFT code, at 0 K, with no vibrations or spin–orbit coupling. Every run has a cutoff of 330 eV (the middle of its fade, and below the program's default for many elements), with our DFT code's larger frozen core for As, and Gaussian smearing of 0.01 eV. r²SCAN relaxed the structures, at its own lattice. The values in HSE06 and a dielectric-dependent r²SCAN hybrid (8.6% exact exchange, which is 1/ε∞ in r²SCAN) are single points on those. Each supercell's energy follows our DFT code's search for lower electronic states, magnetic ones included. The reference is a perfect supercell of 576 atoms with the same length along the line. Forces are under 0.02 eV/Å, at the k-point (¼, ¼, ¼). Charged cells have Kumagai and Oba's correction, with r²SCAN's static permittivity (a mean of 13.7), and the two cells are aligned by the potential at the atoms farthest from the cores. A charge counts only where our own test finds its carriers bound to the defect, and not spread through the cell or along a core. A carrier that only a hybrid's own relaxation would trap is missed.", "search": "At the core the learned potential PET-MAD made 55 relaxations, from unlike sites and from random leaps. At each charge of the main search another learned potential relaxed 34 starts. DFT relaxed 17 structures: the lowest of those and some sites picked for their strain or bonding, and at other charges its own lowest and some with a bond opened. The perfect crystal was searched likewise, with 3 in DFT.", "known_errors": "This kind of calculation missed its small check against measurements. In Si, r²SCAN binds neutral O 44% and neutral B 90% more strongly than measured, and neutral Au 53% more weakly, though measurements average over sites. A weaker check of sites, mostly against images of nitride alloys, passed with 9 of 10: in eight cases in GaN, AlN and diamond (four from one experiment) r²SCAN puts the solute on the observed side of the core, as its size alone would, and in GaN it picks the dislocation that gathers more Al, but not the one that gathers more Mg. Binding energies in other hosts, and the charge levels, are unchecked. In 15 repeats, a cell with 1.8 times the atoms changed r²SCAN's binding by 0.025 eV (3%) on average, and by up to 0.08 eV (20%) for a charged dopant in GaAs. In 5, a longer line changed it by 0.016 eV (1%) on average. In 29 random cases, two searches from different seeds, one twice as wide and neither with exchanges of atoms, gave main values within 0.05 eV in 25. For a vacancy and an interstitial in SiC they differed by 0.6 and 0.7 eV (19 and 66%). In 6 cases the energy at some charge differed by over 0.1 eV, so the other charges and the levels are less sure. On 67 bindings in 14 semiconductors, r²SCAN in VASP differed by 0.024 eV (2%) on average, and at most by 0.18 eV (43%), for Cu in InP. That leaves out five in which VASP ended in another spin state, and those in which it gave no value. In 58 tests of r²SCAN, PBEsol and RPBE on small cells, these settings gave forces within 0.5% of those at 600 eV with the default cores.", "doubts": ["Some of these results are doubtful; see the notes after them."], "charge": {"at_the_core": 0, "in_the_perfect_crystal": 0}, "binding_energy_eV": {"r²SCAN": 0.2, "HSE06": 0.2, "dielectric-dependent r²SCAN hybrid": 0.21}, "by_charge": {"+2": {"r²SCAN at the core": "4 Ga at 2.31–2.32 Å, 0.0 μB, but not stable while the clean core is neutral, so the core itself may hold these carriers", "r²SCAN in the perfect crystal": "leaves holes in a band"}, "0": {"r²SCAN at the core": "4 Ga at 2.31–2.34 Å, 0.0 μB", "r²SCAN in the perfect crystal": "4 Ga at 2.39 Å, 0.0 μB", "binding_eV": {"r²SCAN": 0.2, "HSE06": 0.2}}, "−2": {"r²SCAN at the core": "leaves electrons in a band", "r²SCAN in the perfect crystal": "leaves electrons in a band"}}, "charge_levels": {"about": "Transitions between the charges that count, in eV above the perfect crystal's valence edge, so with no shallow, hydrogen-like ones. HSE06 has only the charges that r²SCAN makes stable in or near its gap, at the core or in the crystal. The core's are given only within the window in which the clean core stays neutral, as judged by the clean array's bands and by opening a bond to trap two carriers.", "r²SCAN": {"crystal's_gap": 0.96, "in_the_perfect_crystal": "none found", "window": [0.24, 0.37], "at_the_core": "none found", "binding_eV_with_the_Fermi_level_at_the_window's_ends": [0.2, 0.2]}, "HSE06": {"crystal's_gap": 1.36, "in_the_perfect_crystal": "none found", "window": [0.28, 0.69], "at_the_core": "none found", "binding_eV_with_the_Fermi_level_at_the_window's_ends": [0.2, 0.2]}}, "by_place": {"about": "r²SCAN's binding at each unlike place that it relaxed, with the charge 0 there and in the perfect crystal. ", "columns": ["x from the core's middle (Å)", "y", "the clean site's volume (% over the crystal's)", "nearest atoms", "binding (eV)"], "rows": [[0.0, -5.8, -7.2, "4 Ga at 2.31–2.34 Å", 0.2], [-1.8, -3.0, -6.0, "4 Ga at 2.30–2.38 Å", 0.18], [-5.5, -2.6, -0.9, "4 Ga at 2.32–2.42 Å", 0.01], [9.8, -8.3, -0.1, "4 Ga at 2.36–2.40 Å", 0.0, "between the dislocations"], [-2.9, 0.1, 2.6, "4 Ga at 2.35–2.51 Å", -0.07], [0.0, 2.7, 23.7, "4 Ga at 2.44–2.65 Å", -0.37]]}, "structures_in_r²SCAN": {"about": "Of the main states. Atoms are given in Å from the guest, with z along the line, and at the core y normal to {001}. The crystal's nearest neighbours are 2.45 Å apart. A Löwdin charge depends on its basis, and suits only a comparison of the two places.", "clean_core": {"period_ang": 4.01, "in_8.02_ang_of_line": {"rings_of_3_4_5_or_7_atoms": {"5": 4, "7": 4}, "atoms_without_their_four_usual_neighbours": {"Ga bonded to 3 As and 1 Ga": 4}}, "shortest_and_longest_bonds_ang": {"Ga–As": [2.37, 2.71], "Ga–Ga": [2.43, 2.44]}, "least_and_greatest_bond_angle_deg": [98, 133]}, "at_the_core": {"ang_from_the_core's_middle": 5.8, "side": "the extra half-plane's (compressed)", "clean_site's_Voronoi_volume_percent_over_the_crystal's": -7.2, "clean_site's_neighbours": {"Ga": 4}, "nearest_atoms": "4 Ga at 2.31–2.34 Å", "ang_off_its_site": 0.0, "host_atoms_that_moved_over_0.3_bonds": 0, "Lowdin_charge_e": -0.06, "moment_added_to_the_cell_muB": 0.0, "atoms": ["P 0.00 0.00 0.00", "Ga 1.93 -1.27 0.00", "Ga -1.93 -1.27 0.00", "Ga 0.00 1.30 1.94", "Ga 0.00 1.30 -1.95", "As -2.00 -2.64 -1.99", "As 2.00 -2.64 -1.99", "As -2.00 -2.64 2.00", "As 2.00 -2.64 1.99", "As -3.87 0.14 0.00", "As 3.87 0.14 0.00", "As -1.81 2.84 1.99", "As 1.82 2.83 1.99", "As -1.81 2.84 -1.99", "As 1.82 2.84 -1.99", "As 0.00 0.01 -3.99", "As 0.00 0.01 3.99", "Ga -1.22 4.13 0.00", "Ga 1.22 4.13 0.00"]}, "in_the_perfect_crystal": {"nearest_atoms": "4 Ga at 2.39 Å", "ang_off_its_site": 0.0, "host_atoms_that_moved_over_0.3_bonds": 0, "Lowdin_charge_e": -0.07, "moment_added_to_the_cell_muB": 0.0, "relaxation_volume_from_the_cell's_pressure_ang3": -5.4, "atoms": ["P 0.00 0.00 0.00", "Ga 0.00 -2.39 0.00", "Ga 2.25 0.80 0.00", "Ga -1.12 0.79 -1.95", "Ga -1.13 0.80 1.95", "As -1.15 3.26 -1.99", "As -1.15 3.26 1.99", "As -3.45 0.00 -1.99", "As 1.15 -3.26 1.99", "As 2.30 3.26 0.00", "As 3.45 0.00 1.99", "As -3.45 0.00 1.99", "As 1.15 -3.26 -1.99", "As -2.30 -3.26 0.00", "As 3.45 0.00 -1.99", "As 0.00 0.00 3.99", "As 0.00 0.00 -3.99"]}}, "notes_on_the_results": {"doubts": ["In r²SCAN the clean cell would itself take up charge at that Fermi level, so the neutral line isn't the true reference there.", "So whatever happens over about 5 Å from a core may owe more to the cell than to a lone dislocation."]}, "run_times": ["r²SCAN relaxation of the host alone in the dipole's cell, with a search for lower electronic states, in our DFT code (560 atoms): 49 s on one H200.", "a search of a defect's sites and shapes, with the learned potential PET-MAD, 2 runs (560 to 576 atoms): 249 to 253 s each on 16 vCPUs (AMD EPYC).", "r²SCAN relaxation of the defect in the dipole's cell, with a search for lower electronic states, in our DFT code, 17 runs (560 atoms): 44 to 70 s each on one H100.", "relaxations with a learned potential, and not DFT, 6 runs (560 to 576 atoms): 3 to 6 s each on one shared H100.", "HSE06 single point of the defect in the dipole's cell, with a search for lower electronic states, in our DFT code, 2 runs (560 atoms): 90 to 92 s each on one H100.", "HSE06 single point of the host alone in the dipole's cell, with a search for lower electronic states, in our DFT code (560 atoms): 83 s on one H200.", "r²SCAN relaxation of carriers that the clean core traps, in the dipole's cell, with a search for lower electronic states, in our DFT code, 2 runs (560 atoms): 45 to 52 s each on one H200.", "HSE06 single point of carriers that the clean core traps, in the dipole's cell, with a search for lower electronic states, in our DFT code (560 atoms): 82 s on one H200.", "dielectric-dependent r²SCAN hybrid single point of the defect in the dipole's cell, with a search for lower electronic states, in our DFT code (560 atoms): 118 s on one H100.", "dielectric-dependent r²SCAN hybrid single point of the host alone in the dipole's cell, with a search for lower electronic states, in our DFT code (560 atoms): 116 s on one H200.", "r²SCAN relaxation of the host alone in the perfect supercell, with a search for lower electronic states, in our DFT code (576 atoms): 41 s on one H100.", "r²SCAN relaxation of the defect in the perfect supercell, with a search for lower electronic states, in our DFT code, 3 runs (576 atoms): 44 to 58 s each on one H100.", "HSE06 single point of the defect in the perfect supercell, with a search for lower electronic states, in our DFT code (576 atoms): 99 s on one H100.", "HSE06 single point of the host alone in the perfect supercell, with a search for lower electronic states, in our DFT code (576 atoms): 87 s on one H200.", "dielectric-dependent r²SCAN hybrid single point of the defect in the perfect supercell, with a search for lower electronic states, in our DFT code (576 atoms): 128 s on one H100.", "dielectric-dependent r²SCAN hybrid single point of the host alone in the perfect supercell, with a search for lower electronic states, in our DFT code (576 atoms): 114 s on one H200."]}